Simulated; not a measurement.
{"formula": "GaTi4S8", "space_group": "F-43m", "property": "relaxed structure and formation energy", "method": {"name": "r²SCAN", "program": "dft", "known_error": "On compounds other than oxides and halides in our tests, it missed measured formation enthalpies by 0.06 eV per atom and volumes by 1.6% on average."}, "notes": ["A learned potential took the relaxation's first steps, and DFT finished it. No distortion of lower symmetry was looked for, except any that an order of spins or orbitals brings, so the crystal may be unstable against one.", "The hull is built from a list of measured and predicted phases of these elements, in the same method. Most of those were relaxed by a learned potential and then loosely by DFT, which in a few left the potential's cell as it was.", "In our tests the cohesive energies of 22 transition metals missed by 0.4 eV per atom on average, and a compound carries its elements' errors in proportion.", "The states at the Fermi level are averaged over about 0.1 eV.", "A label such as S1 counts that element's sites, in the structure's order.", "Our list of phases has no other structure of this formula, so none was compared.", "Without a U, r²SCAN can turn an insulating sulfide or selenide with moments into a metal, as r²SCAN did GaV₄S₈ in our tests, though most such metals had no gap in HSE06 either.", "r²SCAN can give a metal moments that are too large, or that the real one lacks, and can choose the wrong order."], "values": {"formation_energy_eV_per_atom": -1.46, "energy_above_hull_meV_per_atom": 0, "cohesive_energy_eV_per_atom": 4.94, "band_gap_eV": 0.0, "states_at_fermi_level_per_eV_per_atom": 0.2, "unenhanced_sommerfeld_coefficient_mJ_per_K2_per_mol_of_atoms": 0.48, "density_g_per_cm3": 3.44, "volume_Å3_per_atom": 19.22, "magnetic_order": "antiferromagnetic", "kind_of_order_is_decided_in_this_method": true, "net_moment_μB_per_formula_unit": 0.0, "dimensions_of_bonding": 3, "is_polar": false, "nearest_neighbours_Å": {"Ga–S": 2.29, "Ti–S": 2.37}, "neighbours": {"Ga": "4 S at 2.29 Å [GaS₄ tetrahedron]", "Ti": "6 S (3 at 2.37 and 3 at 2.56 Å) and 3 Ti at 3.19 Å [TiS₆ octahedron, angles 81 to 95°]", "S1": "1 Ga at 2.29 Å and 3 Ti at 2.56 Å", "S2": "3 Ti at 2.37 Å"}, "lowest_mixture_of_other_formulas": [{"formula": "Ti7S12", "space_group": "P-1", "share_of_atoms": 0.487, "formation_energy_eV_per_atom": -1.574, "structure_is_from": "the Materials Project"}, {"formula": "Ti2S3", "space_group": "Cc", "share_of_atoms": 0.321, "formation_energy_eV_per_atom": -1.641, "structure_is_by_analogy": true}, {"formula": "Ga2S3", "space_group": "Cc", "share_of_atoms": 0.192, "formation_energy_eV_per_atom": -0.813, "structure_is_from": "the Materials Project"}], "energy_above_that_mixture_meV_per_atom": -11}, "structure": {"cell": {"a": 9.998}, "sites": [["Ga", "4a", 0, 0, 0], ["Ti", "16e", 0.3873, 0.3873, 0.3873], ["S", "16e", 0.1324, 0.1324, 0.1324], ["S", "16e", 0.6241, 0.6241, 0.6241]], "relaxed_in": "r²SCAN", "before_relaxation": {"source": "a calculated one from the Materials Project", "space_group": "F-43m", "cell": {"a": 10.002}, "sites": [["Ga", "4a", 0, 0, 0], ["Ti", "16e", 0.3873, 0.3873, 0.3873], ["S", "16e", 0.1325, 0.1325, 0.1325], ["S", "16e", 0.6243, 0.6243, 0.6243]]}}, "notes_on_the_results": {"notes": ["The formation energy is relative to α-Ga, ω-Ti (lower in r²SCAN than its usual form) and orthorhombic S₈.", "By an estimate, a mixture with Ga₅Ti₂₄S₄₈ (from the Materials Project, space group Pmn2_1), which is not calculated here, lies about 3 meV per atom below the lowest calculated mixture of competing phases. The estimate rests on a stored DFT result in the DFT code's r²SCAN.", "The relaxed crystal is itself among the listed phases, one from the Materials Project, and the Materials Project or the COD lists a sample in its space group."]}, "run_times": {"relaxation_and_ground_state": ["r²SCAN single point, 8 runs: from 5 s (13 atoms, 6×6×6 k-mesh, light settings) to 2.5 min (13 atoms, 6×6×6 k-mesh, spin-polarised, light settings) on 4 vCPUs, summing to 6.4 min.", "r²SCAN single point, 3 runs (26 atoms, spin-polarised): from 20 s (108 k-points, light settings) to 79 s (216 k-points) on 16 vCPUs, summing to 2.3 min.", "r²SCAN relaxation (13 atoms, 6×6×6 k-mesh, spin-polarised, 5 steps): 35 s on 16 vCPUs (AMD EPYC).", "r²SCAN single point with band energies (26 atoms, 216 k-points, bands at 63 k-points, spin-polarised): 90 s on 16 vCPUs (AMD EPYC).", "Together these used 96 vCPU-minutes."]}}